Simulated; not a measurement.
{"formula": "NiI2", "space_group": "R-3m", "property": "electric field gradients and quadrupole couplings", "method": {"name": "r²SCAN+U+rVV10 (U = 2.4 eV on Ni)", "program": "our DFT code", "known_error": "In our tests on 74 crystals, none a known magnet or with a U, 83 quadrupole couplings lay typically 10% from the measured ones, but small ones can be far off, and in four salts with nearly degenerate d orbitals Fe's Mössbauer splittings were mostly 1.6 to 3 times too large."}, "notes": ["The gradients are for atoms at rest. Vzz is the tensor's principal value of largest size. A coupling is the size of eQVzz/h, for the isotope's tabulated quadrupole moment Q (Stone, IAEA, INDC(NDS)-0833, 2021).", "Spin–orbit coupling is left out, which can move the gradients at and beside I. In our tests it moved some heavy elements' by next to nothing, and Bi's in Bi₂Se₃ by over half.", "The gradient at Ni is less sure than the known error says. In our repeats of gradients over 0.3 × 10²¹ V/m² that passed our other checks, our DFT code's and VASP's sizes differed by over a quarter at 17 of 48 sites of Ni and 12 of 44 of Ir, against 4% of all others.", "The gradients are those of the magnetic state, whose order, uneven filling of the orbitals or slight distortion can give a site a gradient or an asymmetry that the structure's symmetry forbids. Where it makes a site's atoms differ, the largest is given. An NQR line leaves out the hyperfine field of that order, which would split it.", "The remaining notes are on the crystal's structure and ground state.", "In our tests on five chlorides and bromides, the gap in r²SCAN with a U was up to 1.5 eV too narrow.", "With spin–orbit coupling a gap in r²SCAN+U+rVV10 is usually too narrow, so it needn't be nearer the real one than the gap without.", "r²SCAN+U+rVV10 can choose the wrong magnetic order, or give one to a crystal that really has none."], "values": {"sites": {"Ni": {"Vzz_1e21_V_per_m2": 0.49, "asymmetry": 0.0, "isotope": "61Ni", "quadrupole_coupling_size_MHz": 1.94, "highest_NQR_line_MHz": 0.969}, "I": {"Vzz_1e21_V_per_m2": -7.87, "asymmetry": 0.0, "Vzz_axis": "along c", "isotope": "127I", "quadrupole_coupling_size_MHz": 131, "highest_NQR_line_MHz": 39.3}}}, "structure": {"cell": {"a": 3.948, "c": 19.913}, "sites": [["Ni", "3a", 0, 0, 0], ["I", "6c", 0, 0, 0.2555]], "relaxed_in": "r²SCAN+U+rVV10 (U = 2.4 eV on Ni)", "starting_structure": "a calculated one from the Materials Project"}, "ground_state": {"method": "r²SCAN+U+rVV10", "program": "our DFT code", "energy_above_hull_meV_per_atom": 0, "magnetic_order": "antiferromagnetic"}, "notes_on_the_results": {"notes": ["By Löwdin's projections, I's p orbital along the axis of Vzz holds 1.83 electrons, and the two across it 1.78 each on average. These counts move charge from anions to cations, so they compare only between sites with like neighbours, and to about 0.03 electron. In our tests an imbalance of under 0.2 electron followed the gradient poorly."]}, "run_times": {"this_property": ["Our DFT code, r²SCAN+U+rVV10 single point with electric field gradients (6 atoms, 256 k-points, spin-polarised): 63 s on 4 vCPUs (Intel Xeon).", "Our DFT code, r²SCAN+U+rVV10 single point (6 atoms, 256 k-points, spin-polarised): 36 s on 4 vCPUs (AMD EPYC).", "Together these used 6.6 vCPU-minutes."]}}